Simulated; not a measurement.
{"formula": "Rb2ThF6", "space_group": "P-62m", "property": "point defect", "of": {"defect": "O on F's site", "site": ["F", "3f", 0.2201, 0, 0]}, "method": {"name": "r²SCAN supercell at one k-point, searched from several starting structures in PBEsol, relaxed in VASP, given its energies by single points in our DFT code, corrected for its size, and set against HSE06's band edges", "program": "VASP 6.6.1 for the supercells' structures, with our DFT code for their energies, our DFT code for the band edges and the permittivity, and pydefect 0.10.1 for the correction", "known_error": "Twenty-four acceptors' levels were 0.26 eV from measured ones on average, and mostly too deep; formation energies were 0.5 eV off for Schottky and Frenkel pairs, nearly all in halides, and a like calculation of neutral oxygen vacancies was 0.8 eV off. All those tests but the oxygen vacancies' had VASP's energies for the supercells, and not our DFT code's. The cells weren't relaxed again in our DFT code, which would usually change the energies only slightly. A capture's relaxation and emission peak are more sensitive to that."}, "notes": ["The remaining notes are on the crystal's structure and ground state.", "The gap of a halide in r²SCAN is typically 25 to 35% too narrow, by our tests."], "caution": "Some of these results are doubtful; see the notes after them.", "values": {"host_band_gap_eV": 8.72, "stable_charges": [2, 1, 0, -1], "transition_levels": [{"charges": "+2/+1", "above_valence_band_eV": 0.88, "below_conduction_band_eV": 7.85}, {"charges": "+1/0", "above_valence_band_eV": 2.04, "below_conduction_band_eV": 6.68}, {"charges": "0/-1", "above_valence_band_eV": 3.87, "below_conduction_band_eV": 4.85}], "formation_energy_with_fermi_level_at_valence_band_top_eV": {"+3": null, "+2": -1.17, "+1": null, "0": 1.74, "-1": 5.62}, "formation_energy_with_fermi_level_in_mid_gap_eV": 1.25, "growth_for_these_energies": {"favours_the_defect": "most", "chemical_potentials_from_elements_at_0_K_eV": {"O": -1.1, "F": -3.24}, "in_equilibrium_with": ["O₂ gas at 1000 K and 1 bar", "solid Rb₅ThF₉ (structure by analogy)", "solid ThO₂ from the Materials Project"]}, "unpaired_electrons": {"+2": 1, "+1": null, "0": 1, "-1": 0}, "capture_of_a_carrier": {"charge_before": 0, "captures": "electron", "zero_phonon_line_eV": 4.85, "relaxation_energy_eV": 2.11, "mean_phonon_energy_meV": 34, "huang_rhys_factor": null, "classical_barrier_to_nonradiative_capture_eV": null, "emission_peak_if_radiative_eV": 2.74, "emission_width_at_300_K_eV": 0.83}}, "structure": {"cell": {"a": 6.854, "c": 3.837}, "sites": [["Rb", "2c", "1/3", "2/3", 0], ["Th", "1b", 0, 0, 0.5], ["F", "3f", 0.2201, 0, 0], ["F", "3g", 0.6657, 0, 0.5]], "relaxed_in": "r²SCAN", "starting_structure": "a measured one from the Crystallography Open Database"}, "ground_state": {"method": "r²SCAN", "program": "our DFT code", "energy_above_hull_meV_per_atom": 0, "magnetic_order": "none"}, "notes_on_the_results": {"notes": ["Charges from +3 to −1 were calculated, in a supercell of 54 atoms whose images lie 10.3 Å apart. There, at one mean-value k-point, away from Γ, VASP relaxed 18 defect structures with PBEsol, and then, with r²SCAN, the best at each charge that the defect held. A relaxation stops, often at its first step in the second functional, once it is predicted to gain under 4 meV more in the first or 8 meV in the second, and that gain is counted. One that runs out of steps may have up to 50 meV left. The size correction (after Kumagai and Oba) uses a static permittivity of 5.9 to 11.5 by axis. Of two sites it is on the one that is lowest at a charge of −1, by 0.53 eV in PBEsol. Its other charges were started only there, and on another site its levels may differ.", "Aligned by the mean electrostatic potential, HSE06's valence-band top lies 1.05 eV below r²SCAN's, and its conduction-band bottom 0.54 eV above r²SCAN's, whose gap is 7.13 eV with the supercell's settings. These values leave out spin–orbit coupling, which narrows the ground state's gap by 0.04 eV. Unless it is said below, a deep level stays put while those edges move, so its depth changes by that edge's shift.", "The formation energies and levels are from single points in our DFT code with r²SCAN, at the same k-point, on the structures that VASP relaxed: the perfect cell's and the defect's at charges of +3, +2, +1, 0 and −1. The elements' energies are our DFT code's too, as the chemical potentials are. The structures, the spins, the orbitals that decide which states count and the relaxation that follows a capture are VASP's. So are r²SCAN's own gap and band edges above, and the energy by which the perfect crystal traps a carrier, which therefore compares only roughly with the energies here.", "At a charge of −1, it has 2 Th at 2.22 Å, 6 F at 2.60 to 2.86 Å and 2 Rb at 2.81 Å, where F had 2 Th at 2.44 Å, 6 F at 2.61 to 2.78 Å and 2 Rb at 2.76 Å. At a charge of 0, with one unpaired electron and 86% of the atoms' spin on one O, it has 2 Th at 2.47 Å, 6 F at 2.63 to 2.75 Å and 2 Rb at 2.80 Å, where F had 2 Th at 2.44 Å, 6 F at 2.61 to 2.78 Å and 2 Rb at 2.76 Å. At a charge of +1, it has 5 F at 1.50 to 2.92 Å, 1 Th at 2.48 Å and 2 Rb at 2.89 Å, where F had 2 Th at 2.44 Å, 6 F at 2.61 to 2.78 Å and 2 Rb at 2.76 Å (of which 1 Th is now 2.77 Å away and 1 F is now 2.83 Å away), and lies 0.4 Å off the site, and one F atom has moved 1.0 Å towards the defect's site. At a charge of +2, with one unpaired electron and 72% of the atoms' spin on one O, it has 3 F at 1.39 to 2.96 Å and 1 Rb at 2.79 Å, where F had 2 Th at 2.44 Å, 6 F at 2.61 to 2.78 Å and 2 Rb at 2.76 Å (of which 1 Rb is now 3.15 Å away, 2 Th are now 2.71 to 3.65 Å away and 3 F are now 3.12 to 3.54 Å away), and lies 1.2 Å off the site, and one F atom has moved 0.7 Å off its site.", "At a charge of +3 it or the atoms near it can rearrange, but the best such structure that was found didn't come out stable: it has 5 F at 1.42 to 2.78 Å and 1 Rb at 2.90 Å, where F had 2 Th at 2.44 Å, 6 F at 2.61 to 2.78 Å and 2 Rb at 2.76 Å (of which 1 Rb is now 2.98 Å away, 2 Th are now 2.72 to 2.99 Å away and 1 F is now 2.93 Å away), and lies 0.4 Å off the site, and one F atom has moved 1.2 Å towards the defect's site.", "At a charge of 0 the defect can capture an electron from the conduction-band bottom, which frees 4.85 eV. The atoms then move, by 4.4 amu^½ Å in mass-weighted distance, and give 2.11 eV to phonons, so the emission peaks at 2.74 eV. Of that relaxation, 0.61 eV is the correction for the cell's size, mostly for the ions' polarisation beyond it. The motion and its forces are only those within the cell. By the forces that set off that motion, the phonons' mean energy is 34 meV. That makes the band 0.63 eV wide at half its height in the cold, and 0.83 eV at 300 K. The classical barrier to capture and the Huang–Rhys factor are too sensitive to the small forces that were left on the initial structure to be given. Any error in HSE06's gap passes into these energies. Stiff modes rule the phonons' mean energy, so a Huang–Rhys factor made from it would be a lower bound. The electron is taken from its band's edge, though by this method it first traps itself in this crystal, by 1.18 eV, which would lower the zero-phonon line by as much. In our tests in GaN, this method's emission peaks were 0.15 to 0.9 eV too low.", "Much of the conduction-band bottom lies on Th, whose 5f levels r²SCAN misplaces, so the defect's levels are less sure than usual.", "F₂ and O₂ are taken as no richer than at 1000 K and 1 bar, and all else is at 0 K. With the Fermi level near enough to the valence-band top, or less than 3.11 eV below the conduction-band bottom, its energy is below zero, so it would form until it had pushed the Fermi level back.", "The size correction reaches 1.9 eV, so the energy at a charge of +3 is less sure. The level (+2/+1) lies inside r²SCAN's own valence band, and would leave the gap if it moved with that edge to HSE06's. By this method, the last hole at a charge of +2 and +1 is bound hardly more deeply, if at all, than one that traps itself in the perfect crystal, which gains 1.81 eV with its self-interaction avoided. So it may belong or pass to the host, and those charges may not be stable. Only the nearest neighbours are listed, so longer bonds may be left out. HSE06 often makes so wide a gap too narrow, by a few tenths of an eV or, in the widest, by over 2 eV, so levels may lie further from one edge or both than is given, and one just inside the true gap may be missed. The edges' error also passes into the formation energies of charged states, and of those with a shallow or localised carrier.", "With two or more holes, this defect may have a lower structure than the search found, since the atoms around it can then bond or move in more ways than were tried. So the values that this is likeliest to change aren't given, and the others are for the structures that were found."]}, "run_times": {"this_property": ["Our DFT code, r²SCAN single point (9 atoms, 96 k-points): 7 s on 4 vCPUs (AMD EPYC).", "Our DFT code, HSE06 single point with band energies (9 atoms, 45 k-points, bands at 3 k-points): 20 s on 16 vCPUs (AMD EPYC).", "Our DFT code, r²SCAN single point with band energies (9 atoms, 200 k-points, bands at 4 k-points): 10 s on 4 vCPUs (AMD EPYC).", "Our DFT code, r²SCAN DFPT Γ-point phonons, permittivity and Born charges with their ground state (9 atoms, 96 k-points, further k-points of its own for the field's response): 19 s on 16 vCPUs (AMD EPYC).", "pydefect, finite-size charge corrections, 21 runs: 2 to 3 s each on 4 vCPUs, summing to 49 s.", "Our DFT code, r²SCAN single point, 6 runs (54 atoms, 1 k-point): from 11 s (charged cell) to 28 s (spin-polarised, charged cell) on 4 vCPUs (Intel Xeon), summing to 1.9 min.", "Its runs, timed or not, include those on the perfect crystal, and any on an element, but not those behind its hull of competing phases."]}}